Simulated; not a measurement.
{"formula": "InGaN2", "space_group": "Pmc2_1", "property": "point defect", "of": {"defect": "N vacancy", "site": ["N", "2b", 0.5, 0.3573, 0.1423]}, "method": {"name": "DD-RSH-CAM supercell at one k-point, with the atoms held where r²SCAN left them after a search in PBEsol, and corrected for its size", "program": "VASP 6.6.1, with our DFT code for the band gap and the permittivities, and pydefect 0.10.1 for the correction", "known_error": "Seven anion vacancies' levels were 0.2 eV from measured ones on average."}, "notes": ["A shallow level's depth isn't the hybrid's own, since the model takes its mass and permittivity from the study in r²SCAN."], "caution": "Some of these results are doubtful; see the notes after them.", "values": {"host_band_gap_eV": 1.72, "stable_charges": [2, 1, 0], "further_charges_may_be_stable": true, "transition_levels": [{"charges": "+2/+1", "above_valence_band_eV": 0.28, "below_conduction_band_eV": 1.45}, {"charges": "+1/0", "above_valence_band_eV": 1.71, "below_conduction_band_eV": 0.01, "kind": "shallow donor"}]}, "structure": {"cell": {"a": 3.344, "b": 5.855, "c": 5.452}, "sites": [["In", "2a", 0, 0.1736, 0], ["Ga", "2b", 0.5, 0.3394, 0.499], ["N", "2a", 0, 0.1838, 0.6014], ["N", "2b", 0.5, 0.3573, 0.1423]], "relaxed_in": "r²SCAN", "starting_structure": "an ordered model of a disordered alloy, made by putting other elements into a structure from the Materials Project or the Crystallography Open Database and relaxing it with the learned potential PET-OMat"}, "ground_state": {"method": "r²SCAN", "program": "our DFT code", "energy_above_hull_meV_per_atom": 33, "magnetic_order": "none"}, "notes_on_the_results": {"notes": ["Charges from +3 to +1 were calculated, in a supercell of 64 atoms whose images lie 10.4 Å apart. There, at one mean-value k-point, away from Γ, VASP relaxed seven defect structures with PBEsol, and then, with r²SCAN, the best at each charge that the defect held. A relaxation stops, often at its first step in the second functional, once it is predicted to gain under 4 meV more in the first or 8 meV in the second, and that gain is counted. One that runs out of steps may have up to 50 meV left. The size correction (after Kumagai and Oba) uses a static permittivity of 11.2 to 12.4 by axis. Of two sites it is on the one that is lowest at a charge of +3, by 0.23 eV in PBEsol. Its other charges were started only there, and on another site its levels may differ.", "VASP then ran DD-RSH-CAM on two of the defect's structures and on the perfect cell, with the atoms held. Those are the states that were stable in r²SCAN or might become so, and the hybrid hasn't tested any other charge. The valence-band top is the perfect cell's highest level, moved by r²SCAN's step from its k-point to the true top, and the gap of 1.7 eV is DD-RSH-CAM's by our DFT code. DD-RSH-CAM's share of exact exchange falls from 100% at short range to 15% at long range, which is the inverse of the crystal's electronic permittivity, and is half way between at 0.3 Å.", "As the Fermi level rises through the gap, the defect's charge goes from +2 to +1, then 0. (+2/+1) lies 0.28 eV above the valence-band top and 1.45 eV below the conduction-band bottom. (+1/0) is shallow: no supercell had that charge, and a hydrogen-like model with a calculated band mass of 0.12 free-electron masses binds it by roughly 0.012 eV. No negative state was found to be stable in the gap.", "Counting from the valence-band top, the study from r²SCAN's energies, in HSE06's gap of 1.6 eV, has (+2/+1) at 0.05 eV; (+1/0) shallow, about 0.012 eV from the conduction-band bottom by a hydrogen-like model. That puts (+2/+1) 1.54 eV below HSE06's conduction-band bottom. Not all of that study's levels are settled.", "At a charge of +2, with one unpaired electron and 56% of the atoms' spin on two In and four N, its 2 nearest Ga (at first 1.94 Å away) move about 0.35 Å outwards, and its 2 nearest In (at first 2.13 Å away) move by under 0.05 Å on average. At a charge of +1, its 2 nearest Ga (at first 1.94 Å away) move about 0.2 Å outwards, and its 2 nearest In (at first 2.13 Å away) move about 0.15 Å inwards.", "No run was made at a charge of 0, so a deeper state there isn't ruled out. No run was made at a negative charge, since the search stops where PBEsol shows no level of the defect's own for more electrons, so such a state isn't ruled out. That near the valence-band top, and at so high a charge, (+2/+1) may not lie in the gap at all, given the error of the correction for the cell's size.", "The remaining notes are on the crystal's structure and ground state.", "At its size, the gap in r²SCAN is typically 20 to 40% too narrow, by our tests, and can be under half the real one."]}, "run_times": {"this_property": ["Our DFT code, r²SCAN DFPT permittivity and Born charges with their ground state (8 atoms, 224 k-points, further k-points of its own for the field's response): 18 s on 16 vCPUs (AMD EPYC).", "Our DFT code, RPA@r²SCAN dielectric matrix at one q-point with its ground state (8 atoms, 4 k-points, 958 empty bands, 150 eV screening cutoff): 11 s on 16 vCPUs (AMD EPYC).", "Our DFT code, DD-RSH-CAM single point (8 atoms, 160 k-points): 33 s on 16 vCPUs (AMD EPYC).", "Our DFT code, r²SCAN single point (8 atoms, 90 k-points): 5 s on 4 vCPUs (AMD EPYC).", "Our DFT code, HSE06 single point (8 atoms, 160 k-points): 19 s on 16 vCPUs (AMD EPYC).", "Our DFT code, r²SCAN single point with band energies (8 atoms, 250 k-points, bands at 4 k-points): 8 s on 4 vCPUs (AMD EPYC).", "Our DFT code, r²SCAN DFPT Γ-point phonons, permittivity and Born charges with their ground state (8 atoms, 224 k-points, further k-points of its own for the field's response): 33 s on 16 vCPUs (AMD EPYC).", "pydefect, finite-size charge corrections, 11 runs: 2 to 3 s each on 4 vCPUs, summing to 24 s.", "Its runs, timed or not, include those on the perfect crystal, and the semilocal search for the defect's structures."]}}